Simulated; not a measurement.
{"formula": "GaN", "space_group": "P6_3mc", "property": "an insulator's band gap by Slater's half-occupation idea, a semilocal stand-in for GW", "method": {"name": "the DFT-1/2 method, starting from the crystal as relaxed in r²SCAN", "program": "VASP 6.6.1; Quantum ESPRESSO 7.5 for the free atoms' tabulated potentials", "run_in": "PBEsol-1/2", "in_general": "Ferreira, Marques and Teles's method (2008) adds to PBEsol the change in an atom's potential on losing half an electron, cut off to give the widest gap. It is self-consistent, without spin–orbit coupling. Against Tran and Blaha's measured gaps (2017), ours average 0.3 eV too wide for 32 semiconductors (at worst 1.0), and too narrow for five wide-gap oxides (0.5), seven wide-gap halides (1.0), and copper(I) oxide and halides (0.9). Quantum ESPRESSO's atomic code gives that change in the potential, and VASP the levels. Our own scripts trim the change, add it to the PAW data, choose the shells and radii, and find the band edges.", "caveats": ["Its base functional and its rule for d shells were kept here partly because the alternatives overshot measured gaps further, and this crystal may have been among those compared."]}, "caution": "Some of these results are doubtful; see the notes after them.", "values": {"band_gap_in_PBEsol-1/2_in_eV": 3.64, "excess_of_the_least_direct_gap_over_the_band_gap_in_PBEsol-1/2_in_eV": 0}, "structure": {"cell": {"a": 3.183, "c": 5.183}, "sites": [["Ga", "2b", "1/3", "2/3", 0], ["N", "2b", "1/3", "2/3", 0.3769]], "relaxed_in": "r²SCAN", "starting_structure": "a calculated one from the Materials Project"}, "notes_on_the_results": {"notes": ["Band gap in PBEsol-1/2, by VASP, on the structure that r²SCAN gave: 3.64 eV, direct, at Γ.", "In plain PBEsol, the valence top's projection on the atoms' orbitals is 79% N p and 15% Ga d. Half an electron was taken from N 2p.", "The radius was scanned on a coarser k-mesh, where plain PBEsol gives a gap of 1.90 eV. With N 2p's potential cut off at 1.33, 1.55 and 1.82 Å, the gap is 3.37, 3.64 and 3.40 eV, so 1.56 Å was taken, at the peak of a curve through those.", "With the correction, Ga 3d holds 17% of the top on that mesh, short of the quarter from which a shell is corrected. Correcting it too would give 3.75 eV there, in place of 3.64. That threshold is only a convention, and a like crystal may fall on its other side.", "With the correction, the projection is 78% N p and 17% Ga d at the valence top, and 53% N s and 47% Ga s at the conduction bottom.", "Band gap in r²SCAN itself, by our DFT code in the ground state: 2.35 eV, direct, at Γ."]}, "run_times": {"this_calculation": ["VASP, PBEsol-1/2 ground state and band-edge search, with the coarser runs that choose the correction (4 atoms, 245 k-points): 52 s on 16 vCPUs (Intel Xeon)."]}}